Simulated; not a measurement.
{"formula": "Y6Zn23", "space_group": "Fm-3m", "property": "surface energy and work function", "of": {"face": "(1 1 0)", "terminations": ["half a plane of Zn, with 2 Y at 0.47 Å beneath it as cut", "half a plane of Zn, with Y2Zn11 at 1.38 Å beneath it as cut"]}, "method": {"name": "r²SCAN on a slab", "program": "dft", "known_error": "In our r²SCAN tests, work functions were 0.2 eV too low on average and up to 0.7 (37 faces of 16 crystals), and five elements' mean surface energies within 21% of measurement; compounds' are untested."}, "notes": ["The surface stress is rough: in our test on one face of a metal, it went from 0.8 to 1.9 N/m with the mesh and the thickness.", "The cut leaves half of one plane on each side, and a face that ends in a whole plane can have very different values.", "The cut breaks 26.0 Zn–Zn (2.57 to 3.11 Å), 20.6 Y–Zn (3.05 to 3.18 Å) and 5.4 Y–Y (3.70 Å) bonds per nm², for the two new faces together.", "The slab's two sides differ, so its energy and stress are their means, and any pair of numbers is in the order of the terminations.", "The slab is bare and stoichiometric. A learned potential (PET-OMat) chose its cut and starting positions, from which r²SCAN relaxed it, with its middle held. A reconstruction may have been missed, and no other thickness was tried."], "values": {"mean_surface_energy_J_per_m2": 1.3, "work_function_eV": [3.64, 4.16], "mean_tensile_surface_stress_averaged_over_directions_N_per_m": 1.5, "outer_atoms_move_out_from_slab_middle_A": [{"Zn": -0.14}, {"Zn": -0.2}]}, "structure": {"cell": {"a": 12.565}, "sites": [["Y", "24e", 0.2915, 0, 0], ["Zn", "4a", 0, 0, 0], ["Zn", "24d", 0, 0.25, 0.25], ["Zn", "32f", 0.1239, 0.1239, 0.1239], ["Zn", "32f", 0.3277, 0.3277, 0.3277]], "relaxed_in": "r²SCAN", "starting_structure": "a calculated one from the Materials Project", "slab": {"atoms": 87, "thickness_A": 13.3, "surface_cell": {"a": 8.88, "b": 12.56, "gamma": 90.0}}}, "ground_state": {"method": "r²SCAN", "program": "dft", "energy_above_hull_meV_per_atom": 19, "magnetic_order": "none"}, "notes_on_the_results": {"notes": ["Another cut of this face gives 1.27 J/m², as the mean of its two sides."]}, "run_times": {"this_property": ["The learned potential PET-OMat, first guess at the structure, which DFT may not use (29 atoms): 7 s on 4 vCPUs (AMD EPYC).", "The learned potential PET-OMat, screening and relaxations of candidate slabs, 4 runs: from 46 s (at most 112 atoms, 1 face) to 1.7 min (at most 169 atoms, 3 faces) on 16 vCPUs, summing to 4.9 min.", "r²SCAN relaxation in a fixed cell, 6 runs (cell with vacuum): from 28 s (58 atoms, 25 k-points, 5 steps) to 6.5 min (87 atoms, 15 k-points, 6 steps) on 16 vCPUs, summing to 15 min.", "r²SCAN single point, 9 runs: from 30 s (58 atoms, 49 k-points, cell with vacuum) to 6.1 min (87 atoms, 35 k-points, cell with vacuum) on 16 vCPUs, summing to 20 min.", "Together these used 11 vCPU-hours.", "These runs were for 6 cuts of its faces together."]}}